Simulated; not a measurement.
{"material": "GaSe-type Ga₂SSe (S–Ga–Ga–Se from the bottom) on SnS₂, antiparallel", "series": ["One layer on SnS₂, antiparallel, on a common lattice: the upper layer changes", "GaSe-type Ga₂SSe (S–Ga–Ga–Se from the bottom) on one layer, antiparallel, on a common lattice: the lower layer changes"], "method": "Plane-wave PAW DFT in VASP, with static nuclei and a dipole correction, for a free-standing stack. It's relaxed in r²SCAN+rVV10 at 480 eV and 12×12 k-points, and again in each of rev-vdW-DF2, optB86b-vdW and LDA, on that method's own lattice. The layers are strained to one lattice, at which their tensions cancel, so there is no moiré. HSE06-D3(BJ) gives single points on the r²SCAN+rVV10 structures, at 350 eV and 9×9 k-points. Levels are generalised Kohn–Sham ones, on the mesh and the lines of symmetry, or for HSE06 on its mesh and at the main method's edges and valleys. Spin–orbit coupling is left out unless it's named, and starts with spin were tried in r²SCAN+rVV10. Each layer's type of structure is assumed, and it may never have been made in that form. The whole upper layer is shifted along the cell's long diagonal, and at each shift only its mean place in the plane is held. Each stacking keeps its symmetry, which in the hollows is threefold. Barriers and stresses are read from a Fourier series through those energies and slopes. Real bilayers switch by moving their walls, so the barrier gives no coercive field. The FFT grids are set by hand, so that compared runs share them, and VASP warns wherever one is under its accurate size.", "definitions": "In the eclipsed stacking the facing anions lie over each other, and the hollow ones are a third and two thirds of the cell's long diagonal from it. A stacking's letters are its planes' sites from the bottom, with capitals for the anions and a space between layers. Two layers are parallel if the sites run the same way from the first plane of each to its second. The binding energy is against the layers alone on the same lattice, per area of one interface, and a spacing is between the facing planes of atoms. The potential's step is the electrostatic potential in the vacuum above less that below, and so is positive where the dipole points up. An electron's vacuum level is that much higher below than above. The polarisation is the dipole per area, which is ε₀ times the step. The moved electrons are those that cross the middle of a gap as the layers are put together.", "known_errors": ["Against measurements, r²SCAN+rVV10's mean absolute error, as a share of their mean, is 16% for the steps of BN's and four dichalcogenides' parallel stacks of 2 to 6 layers (chiefly Wang et al., arXiv:2108.07659, and Cao et al., arXiv:2407.20303; 14 values, mostly too low; 18% in changes between like cases, with 13 of 16 the right way; mark met); 2.8% for a BN bilayer's steps up to 1.7 GPa (arXiv:2609.30491; 5 values, mostly too high; 13% in changes between like cases, with 10 of 10 the right way; mark met); 6% for the splittings at K between the layers of WSe₂ (2 values; 36% in changes between like cases, with 1 of 1 the right way; mark met); 7% for bilayers' shear modes (10 values, mostly too low; 29% in changes between like cases, with 4 of 4 the right way; mark met); 6% for their breathing modes (7 values, mostly too low; 48% in changes between like cases, with 5 of 5 the right way; mark met); 51% for a shear wall's width in WS₂ (Weston et al., arXiv:1911.12664, who don't define it; 1 value, too high; mark missed); 0.3% for hexagonal layers' lattice constants, against their bulk crystals' (11 values, mostly too high; 2.2% in changes between like cases, with 53 of 53 the right way; mark met); 1.6% for the distances between layers' middles, against their bulk crystals' (13 values, mostly too high; 3.4% in changes between like cases, with 67 of 67 the right way; mark met). The marks are our own, and were set beforehand.", "Barriers and binding energies weren't checked against measurements. In an early sample of these bilayers, the bridge's energy differs from the RPA's by 6% (40 cases, and 30% at worst) in r²SCAN+rVV10, and by 77% (40 cases, mostly above, and 124% at worst) in HSE06-D3(BJ). Neither the RPA nor HSE06-D3(BJ) has its own spacings, on which that energy depends steeply.", "The LDA has no long-range dispersion. Its binding energies in an early sample of bilayers differ from r²SCAN+rVV10's by 34% (144 cases, mostly below, and 50% at worst).", "In an early sample, Quantum ESPRESSO differs from VASP by 7% (47 cases, mostly below, and at worst −9.9 against +1.9 mV) in the step, and 11% (56 cases, mostly below, and 18% at worst) in the bridge's energy. Each such percentage is the sum of the differences' sizes over the sum of the values'. A later case can differ by more than the sample's worst.", "A Janus layer's own step differs between the codes through Quantum ESPRESSO's potentials, which were made for PBE. In one MoSSe layer its step is 11% under VASP's with PseudoDojo's and 5% over with SG15's, while harder potentials move VASP's by under 2%.", "Band edges and gaps weren't checked against measurements. These methods' gaps, HSE06's included, are usually under a free layer's quasiparticle gap."], "layers_from_the_bottom": [{"layer": "SnS₂", "structure": "octahedral (T)", "r²SCAN+rVV10": {"own_lattice_constant_A": 3.655, "strain_percent": 0.13, "size_of_its_own_step_V": 0.0}}, {"layer": "GaSe-type Ga₂SSe (S–Ga–Ga–Se from the bottom)", "structure": "of GaSe's type", "r²SCAN+rVV10": {"own_lattice_constant_A": 3.664, "strain_percent": -0.12, "size_of_its_own_step_V": 0.216}}], "symmetry": "The two hollow stackings aren't related by symmetry, so they can differ in energy, and their dipoles needn't be opposite.", "lattice_constant_A": {"r²SCAN+rVV10": 3.66, "rev-vdW-DF2": 3.685, "optB86b-vdW": 3.677, "LDA": 3.62}, "binding_energy_in_the_lower_hollow_meV_per_A2": {"r²SCAN+rVV10": 15.23, "LDA": 9.5}, "stackings": {"first hollow": {"sites": "AbC AccA", "spacing_A": {"r²SCAN+rVV10": 3.129, "rev-vdW-DF2": 3.05, "optB86b-vdW": 3.053, "LDA": 2.922}, "potential's_step_mV": {"r²SCAN+rVV10": 253.1, "rev-vdW-DF2": 333.3, "optB86b-vdW": 325.2, "LDA": 299.8, "HSE06-D3(BJ)": 232.1}, "upward_force_left_on_the_upper_layer_eV_per_A_per_cell": {"HSE06-D3(BJ)": -0.071}, "electrons_moved_up_1e12_per_cm2": {"r²SCAN+rVV10": [-1.62]}, "shear_mode_of_rigid_layers_per_cm": {"r²SCAN+rVV10": 16.4, "rev-vdW-DF2": 16.5, "optB86b-vdW": 16.6, "LDA": 17.7}, "breathing_mode_of_rigid_layers_per_cm": {"r²SCAN+rVV10": 30.1, "rev-vdW-DF2": 30.3, "optB86b-vdW": 30.4, "LDA": 31.2}, "gap_eV": {"r²SCAN+rVV10": 1.162, "rev-vdW-DF2": 0.86, "rev-vdW-DF2 with spin–orbit coupling": 0.839, "optB86b-vdW": 0.891, "LDA": 0.857, "HSE06": 1.658}, "valence_and_conduction_edges_against_the_vacuum_above_eV": {"r²SCAN+rVV10": [-6.086, -4.924], "rev-vdW-DF2": [-5.998, -5.138], "rev-vdW-DF2 with spin–orbit coupling": [-5.97, -5.132], "optB86b-vdW": [-5.971, -5.08], "LDA": [-5.968, -5.111], "HSE06": [-6.38, -4.723]}, "their_places": {"r²SCAN+rVV10": ["0.21 of the way from Γ to K, with 8% and 92% on the layers from the bottom", "M, with 98% and 2% on the layers from the bottom"], "rev-vdW-DF2 with spin–orbit coupling": ["0.21 of the way from Γ to K, with 11% and 89% on the layers from the bottom", "M, with 96% and 4% on the layers from the bottom"], "HSE06": ["0.21 of the way from Γ to K, with 7% and 93% on the layers from the bottom", "M, with 98% and 2% on the layers from the bottom"]}}, "second hollow": {"sites": "AbC BaaB", "energy_over_the_first_hollow_meV_per_cell": {"r²SCAN+rVV10": 2.34, "rev-vdW-DF2": 1.48, "optB86b-vdW": 1.59, "LDA": 3.54, "HSE06-D3(BJ)": 1.39}, "spacing_A": {"r²SCAN+rVV10": 3.122, "rev-vdW-DF2": 3.034, "optB86b-vdW": 3.041, "LDA": 2.898}, "potential's_step_mV": {"r²SCAN+rVV10": 220.4, "rev-vdW-DF2": 278.4, "optB86b-vdW": 272.8, "LDA": 227.2, "HSE06-D3(BJ)": 210.7}, "upward_force_left_on_the_upper_layer_eV_per_A_per_cell": {"HSE06-D3(BJ)": -0.07}, "electrons_moved_up_1e12_per_cm2": {"r²SCAN+rVV10": [-0.29]}, "shear_mode_of_rigid_layers_per_cm": {"r²SCAN+rVV10": 16.3, "rev-vdW-DF2": 16.8, "optB86b-vdW": 16.8, "LDA": 18.2}, "breathing_mode_of_rigid_layers_per_cm": {"r²SCAN+rVV10": 29.0, "rev-vdW-DF2": 29.1, "optB86b-vdW": 29.2, "LDA": 29.5}, "gap_eV": {"r²SCAN+rVV10": 1.1, "rev-vdW-DF2": 0.774, "rev-vdW-DF2 with spin–orbit coupling": 0.753, "optB86b-vdW": 0.809, "LDA": 0.742, "HSE06": 1.611}, "valence_and_conduction_edges_against_the_vacuum_above_eV": {"r²SCAN+rVV10": [-6.088, -4.988], "rev-vdW-DF2": [-6.001, -5.227], "rev-vdW-DF2 with spin–orbit coupling": [-5.974, -5.221], "optB86b-vdW": [-5.974, -5.165], "LDA": [-5.97, -5.228], "HSE06": [-6.381, -4.771]}, "their_places": {"r²SCAN+rVV10": ["0.24 of the way from Γ to K, with 7% and 93% on the layers from the bottom", "M, with 99% and 1% on the layers from the bottom"], "rev-vdW-DF2 with spin–orbit coupling": ["0.24 of the way from Γ to K, with 10% and 90% on the layers from the bottom", "M, with 99% and 1% on the layers from the bottom"], "HSE06": ["0.24 of the way from Γ to K, with 7% and 93% on the layers from the bottom", "M, with 99% and 1% on the layers from the bottom"]}}, "bridge": {"sites": "midway between the hollows", "energy_over_the_first_hollow_meV_per_cell": {"r²SCAN+rVV10": 15.85, "LDA": 17.6, "HSE06-D3(BJ)": 21.83}, "spacing_A": {"r²SCAN+rVV10": 3.245, "LDA": 3.055}, "potential's_step_mV": {"r²SCAN+rVV10": 237.7, "LDA": 263.9, "HSE06-D3(BJ)": 223.1}, "upward_force_left_on_the_upper_layer_eV_per_A_per_cell": {"HSE06-D3(BJ)": -0.068}}, "eclipsed": {"sites": "AbC CbbC", "energy_over_the_first_hollow_meV_per_cell": {"r²SCAN+rVV10": 69.81, "optB86b-vdW": 73.55, "LDA": 63.05, "HSE06-D3(BJ)": 101.09}, "spacing_A": {"r²SCAN+rVV10": 3.795, "rev-vdW-DF2": 3.705, "optB86b-vdW": 3.697, "LDA": 3.658}, "potential's_step_mV": {"r²SCAN+rVV10": 236.3, "rev-vdW-DF2": 300.9, "optB86b-vdW": 296.1, "LDA": 254.9, "HSE06-D3(BJ)": 225.4}, "upward_force_left_on_the_upper_layer_eV_per_A_per_cell": {"HSE06-D3(BJ)": -0.061}}}, "sliding_between_the_hollows": {"change_in_the_step_from_the_first_to_the_second_mV": {"r²SCAN+rVV10": -32.7, "rev-vdW-DF2": -54.9, "optB86b-vdW": -52.3, "LDA": -72.6, "HSE06-D3(BJ)": -21.4}, "half_the_change_in_polarisation_pC_per_m": {"r²SCAN+rVV10": 0.145, "rev-vdW-DF2": 0.243, "optB86b-vdW": 0.232, "LDA": 0.322, "HSE06-D3(BJ)": 0.095}, "methods_agree_on_that_change's_sign": "yes", "methods_agree_on_the_lower_hollow": "yes", "barrier_from_the_lower_hollow_meV_per_cell": {"r²SCAN+rVV10": 15.92, "LDA": 17.79}, "barrier_from_the_lower_hollow_meV_per_A2": {"r²SCAN+rVV10": 1.373, "LDA": 1.568}, "barrier_from_the_higher_hollow_meV_per_cell": {"r²SCAN+rVV10": 13.59, "LDA": 14.25}, "largest_shear_stress_out_of_the_lower_hollow_MPa": {"r²SCAN+rVV10": 296.0, "optB86b-vdW": 318.0, "LDA": 351.0}}, "r²SCAN+rVV10_along_the_long_diagonal": {"shift_from_the_eclipsed_stacking_A": [0.0, 1.057, 2.113, 2.641, 3.17, 3.698, 4.226, 5.283], "energy_meV_per_cell": [69.81, 44.28, 0.0, 8.51, 15.85, 10.58, 2.34, 45.26], "spacing_A": [3.795, 3.507, 3.129, 3.19, 3.245, 3.191, 3.122, 3.515], "potential's_step_mV": [236.3, 239.4, 253.1, 247.8, 237.7, 226.4, 220.4, 234.1]}, "r²SCAN+rVV10_structure_in_the_first_hollow": {"cell_A": [[3.1695, -1.8299, 0.0], [3.1695, 1.8299, 0.0], [0.0, 0.0, 25.0]], "fractional_positions": {"S": "0.0000 0.0000 0.2845; 0.6667 0.6667 0.4018; 0.0000 0.0000 0.5270", "Sn": "0.3333 0.3333 0.3432", "Ga": "0.6667 0.6667 0.5684; 0.6667 0.6667 0.6658", "Se": "0.0000 0.0000 0.7139"}}, "run_times": ["r²SCAN+rVV10 relaxation in VASP, 10 runs (3 to 4 atoms): 57 to 804 s each on 8 vCPUs (AMD EPYC, Intel Xeon).", "r²SCAN+rVV10 relaxation in VASP, 10 runs (4 to 7 atoms): 542 to 1,394 s each on 16 vCPUs (AMD EPYC, Intel Xeon).", "r²SCAN+rVV10 single point and bands in VASP, 2 runs (7 atoms): 199 to 683 s each on 32 vCPUs (AMD EPYC).", "r²SCAN+rVV10 single points in VASP, 2 runs (7 atoms): 667 to 735 s each on 16 vCPUs (AMD EPYC, Intel Xeon).", "rev-vdW-DF2 relaxation in VASP, 13 runs (3 to 7 atoms): 33 to 490 s each on 8 vCPUs (AMD EPYC, Intel Xeon).", "rev-vdW-DF2 relaxation in VASP, 5 runs (7 atoms): 221 to 475 s each on 16 vCPUs (AMD EPYC, Intel Xeon).", "rev-vdW-DF2 single point and bands in VASP, 2 runs (7 atoms): 142 to 175 s each on 16 vCPUs (AMD EPYC).", "rev-vdW-DF2 single point and bands with spin–orbit coupling in VASP, 2 runs (7 atoms): 494 to 521 s each on 32 vCPUs (AMD EPYC, Intel Xeon).", "rev-vdW-DF2 single points in VASP, 2 runs (7 atoms): 405 to 426 s each on 8 vCPUs (AMD EPYC).", "optB86b-vdW relaxation in VASP, 13 runs (3 to 7 atoms): 36 to 492 s each on 8 vCPUs (AMD EPYC, Intel Xeon).", "optB86b-vdW relaxation in VASP, 5 runs (7 atoms): 387 to 655 s each on 16 vCPUs (AMD EPYC, Intel Xeon).", "optB86b-vdW single point and bands in VASP, 2 runs (7 atoms): 133 to 213 s each on 16 vCPUs (AMD EPYC, Intel Xeon).", "optB86b-vdW single points in VASP, 2 runs (7 atoms): 460 to 486 s each on 8 vCPUs (AMD EPYC).", "LDA relaxation in VASP, 13 runs (3 to 7 atoms): 16 to 357 s each on 8 vCPUs (AMD EPYC, Intel Xeon).", "LDA relaxation in VASP, 5 runs (7 atoms): 269 to 621 s each on 16 vCPUs (AMD EPYC).", "LDA single point and bands in VASP, 2 runs (7 atoms): 78 to 183 s each on 16 vCPUs (AMD EPYC).", "LDA single points in VASP, 2 runs (7 atoms): 285 to 504 s each on 8 vCPUs (AMD EPYC, Intel Xeon).", "HSE06-D3(BJ) single point in VASP, 4 runs (7 atoms): 1,407 to 3,079 s each on 32 vCPUs (AMD EPYC).", "r²SCAN+rVV10 single points with spin in VASP, 2 runs (7 atoms): 666 to 737 s each on 16 vCPUs (AMD EPYC, Intel Xeon).", "r²SCAN+rVV10 single points of the layers, together and alone, in VASP, 2 runs (7 atoms): 300 to 302 s each on 16 vCPUs (AMD EPYC, Intel Xeon).", "r²SCAN+rVV10 relaxation in VASP (7 atoms): 846 s on 32 vCPUs (AMD EPYC)."]}